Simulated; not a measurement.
{"material": "amorphous HfSiO₄ on monolayer WSe₂", "family": "amorphous insulators on monolayer channels", "design": {"channel": "WSe2", "host": "Hf", "guest": "Si", "share": 0.5, "nitrogen": 0}, "what": "one periodic stack of amorphous HfSiO₄ and monolayer WSe₂, with two interfaces", "formula": "Hf21W12H8O88Se24Si21", "method": "A stack is periodic, with one perfect trigonal prismatic sheet of 12 formula units between the two faces of a film of the insulator. The film was melted and quenched alone by the learned potential PET-MAD, with every mass set to 25 u, and four hydrogens on each face, which extra anions balance (two H₂O in an oxide). Restraints kept it within 21 Å, the anions apart, and each hydrogen on an anion near its face. That potential, with D3's dispersion, laid the sheet on the film and set the stack's height. Then r²SCAN+rVV10 relaxed its atoms for up to about eight steps at Γ, and r²SCAN at one other k-point lined up the sheet and the film's middle by the potentials at their atoms. The insulator's edges are medians over 6 cells of the glass alone, which PET-MAD quenched and r²SCAN relaxed. They are from PBE0 with 1/ε∞ of exact exchange, in one snapshot of PET-MAD's zero-point and 300 K vibrations. The sheet is cut from the 2H crystal, as r²SCAN+rVV10 relaxes that. Its edges are the free sheet's in HSE06, each moved as spin–orbit coupling moves r²SCAN's. The code is our DFT code, but for the crystal, the spin–orbit shifts and the glass's ε∞, which are VASP's.", "check_against_measurements": {"summary": "This method failed its check, against 20 barriers for holes by photoemission on MoS₂ and WS₂ of one or more layers. A change of insulator was 1.31 eV off (root mean square), where 0.5 was allowed and predicting no change gives 1.28. The values were 1.0 eV off, and the worst, one each of TiO₂ and ZnO, 2.5 eV. Three changes of channel on silica were 0.95 eV off, against 0.57. Six conduction edges by internal photoemission were from 0.4 eV too low to 1.4 eV too high. These figures are from before hydrogen was tethered to the anions in the melt. The channel's gap, which the barrier for electrons subtracts, is unchecked, as are the density, the permittivity and the bonds.", "properties": {}}, "caveats": ["The barriers rest on the dipoles of the film's faces, which the potential and the assumed amount of hydrogen set, and the standard errors leave that out. The potential feels no long-range field, and nothing keeps a film unpolarised. So a stack's barriers are for the film's middle, between faces whose own can differ by 2 eV. An insulator that is grown on a sheet may meet it quite differently, and its screening of the sheet's gap isn't included.", "A stack has a gap if r²SCAN gives it over 0.3 eV at its one k-point. The others are averaged in, and the mean is unsound if they are the majority.", "By our own rule, a cell is partly crystallised if its cations' strongest Bragg peak is over half a perfect crystal's. Glassy ones have 0.15 to 0.4 of it, and some lie between.", "The hybrid's gaps of these glasses can miss those of real films by about 2 eV either way. Silica's is 9.9 eV against a measured 8.9 (Afanas'ev and Stesmans, 2000).", "The quick quench leaves defects in some films, such as molecules of water, or silicon with under four anions."], "against_photoemission": "This very pair wasn't compared. In the check's SiO₂ on multilayer WSe₂, the insulator's conduction edge over the channel's valence edge is 0.41 eV below one group's measured value. This design may miss by another amount.", "this_stack": {"electron_barrier_ev": 1.61, "hole_barrier_ev": 4.187, "r2scan_gap_at_one_k_point_ev": 2.286}, "mean_of_all_stacks": {"electron_barrier_ev": 1.395, "hole_barrier_ev": 4.403, "percent_with_a_gap": 100.0}, "partly_crystallised": false, "strongest_bragg_peak_of_the_cations": 0.286, "closest_pair_across_without_hydrogen": {"atoms": "Se–O", "angstrom": 2.86}, "hydrogens_on_no_anion": 0, "oxygens_with_two_or_more_hydrogens": 0, "silicons_with_under_four_anions": 0, "quench_ps": 14.1, "structure_from_learned_potential": {"lattice_angstrom": [[11.424, 0.0, 0.0], [-5.712, 9.894, 0.0], [0.0, 0.0, 26.345]], "sites_fractional": [["W", 0.1487, 0.6399, 0.0712], ["Se", 0.8146, 0.3071, 0.0087], ["Se", 0.816, 0.3074, 0.1347], ["W", 0.3162, 0.9748, 0.0712], ["Se", 0.9818, 0.6397, 0.0083], ["Se", 0.9829, 0.6404, 0.1346], ["W", 0.1493, 0.1403, 0.0715], ["Se", 0.8146, 0.8065, 0.0087], ["Se", 0.8152, 0.806, 0.1345], ["W", 0.3158, 0.4726, 0.0712], ["Se", 0.9813, 0.139, 0.0084], ["Se", 0.9826, 0.141, 0.1346], ["W", 0.4815, 0.806, 0.0722], ["Se", 0.149, 0.4731, 0.0081], ["Se", 0.1478, 0.4715, 0.1332], ["W", 0.4821, 0.3066, 0.0718], ["Se", 0.1488, 0.9735, 0.0082], ["Se", 0.149, 0.9735, 0.1344], ["W", 0.6478, 0.6393, 0.0719], ["Se", 0.3163, 0.3063, 0.0084], ["Se", 0.3153, 0.3068, 0.1348], ["W", 0.8155, 0.9731, 0.0722], ["Se", 0.4821, 0.6402, 0.0085], ["Se", 0.4805, 0.6388, 0.1351], ["W", 0.6488, 0.1408, 0.072], ["Se", 0.3164, 0.807, 0.0084], ["Se", 0.3146, 0.8078, 0.1339], ["W", 0.815, 0.4736, 0.0718], ["Se", 0.4835, 0.1409, 0.0083], ["Se", 0.4821, 0.1402, 0.135], ["W", 0.982, 0.8066, 0.0714], ["Se", 0.6485, 0.4734, 0.0086], ["Se", 0.6486, 0.4732, 0.1351], ["W", 0.9812, 0.3061, 0.0711], ["Se", 0.6479, 0.972, 0.0099], ["Se", 0.6486, 0.9739, 0.1353], ["Si", 0.042, 0.0619, 0.4801], ["Hf", 0.5438, 0.7509, 0.4898], ["O", 0.8567, 0.7059, 0.565], ["O", 0.3976, 0.106, 0.5761], ["O", 0.1845, 0.7105, 0.4232], ["O", 0.2183, 0.6321, 0.224], ["O", 0.5722, 0.7539, 0.6785], ["O", 0.6343, 0.9826, 0.7201], ["Hf", 0.2058, 0.9643, 0.7546], ["Hf", 0.1015, 0.9503, 0.3274], ["O", 0.5774, 0.7803, 0.7836], ["O", 0.9664, 0.334, 0.2559], ["O", 0.3826, 0.7903, 0.495], ["Si", 0.8543, 0.4776, 0.5124], ["O", 0.1698, 0.1465, 0.6019], ["O", 0.6002, 0.6074, 0.4762], ["O", 0.2868, 0.1323, 0.8027], ["Si", 0.5624, 0.2748, 0.7105], ["O", 0.2095, 0.592, 0.6364], ["O", 0.8404, 0.3471, 0.4801], ["O", 0.7008, 0.3734, 0.8315], ["O", 0.592, 0.906, 0.5424], ["O", 0.3139, 0.8989, 0.7911], ["O", 0.7354, 0.8733, 0.2569], ["O", 0.2697, 0.4167, 0.8972], ["O", 0.8004, 0.0463, 0.5869], ["O", 0.95, 0.4834, 0.6533], ["O", 0.9088, 0.6648, 0.3967], ["O", 0.4464, 0.6869, 0.4227], ["Si", 0.0732, 0.4512, 0.6457], ["O", 0.1996, 0.0263, 0.3901], ["O", 0.0323, 0.931, 0.5081], ["O", 0.3387, 0.6916, 0.8243], ["O", 0.4624, 0.3663, 0.8709], ["Si", 0.6701, 0.4867, 0.3022], ["O", 0.7741, 0.4323, 0.2914], ["O", 0.0912, 0.3883, 0.6989], ["Hf", 0.2936, 0.5902, 0.2855], ["O", 0.1335, 0.6501, 0.7636], ["Si", 0.3063, 0.8335, 0.4517], ["O", 0.5242, 0.3957, 0.2752], ["Si", 0.9955, 0.6543, 0.7773], ["O", 0.8954, 0.3838, 0.3773], ["Si", 0.3963, 0.4594, 0.8583], ["O", 0.6929, 0.3862, 0.6755], ["O", 0.8249, 0.1514, 0.4354], ["Hf", 0.4426, 0.9626, 0.5493], ["O", 0.6042, 0.187, 0.7478], ["O", 0.3202, 0.2891, 0.3771], ["O", 0.8775, 0.5403, 0.7425], ["O", 0.2474, 0.9045, 0.6879], ["O", 0.5044, 0.6229, 0.8655], ["O", 0.6432, 0.146, 0.5687], ["Hf", 0.5129, 0.2566, 0.8283], ["Si", 0.8487, 0.5183, 0.6821], ["O", 0.757, 0.5204, 0.4808], ["O", 0.8992, 0.9028, 0.3326], ["Hf", 0.6521, 0.8562, 0.6118], ["O", 0.6334, 0.4735, 0.3628], ["O", 0.0256, 0.8074, 0.7694], ["O", 0.2213, 0.1125, 0.2866], ["Si", 0.7009, 0.1187, 0.7541], ["O", 0.5251, 0.3956, 0.5717], ["O", 0.3824, 0.7679, 0.7274], ["O", 0.8224, 0.8577, 0.6339], ["Hf", 0.3372, 0.306, 0.3027], ["O", 0.0399, 0.3454, 0.6001], ["Hf", 0.0824, 0.805, 0.5381], ["O", 0.5087, 0.0987, 0.8628], ["Si", 0.8225, 0.8121, 0.2814], ["Hf", 0.0542, 0.6319, 0.3687], ["O", 0.5933, 0.8851, 0.357], ["O", 0.4415, 0.8158, 0.2666], ["O", 0.4806, 0.8923, 0.622], ["O", 0.6988, 0.0789, 0.8123], ["O", 0.6875, 0.7492, 0.3873], ["Si", 0.5099, 0.1056, 0.4322], ["O", 0.6488, 0.2104, 0.4013], ["Si", 0.4977, 0.745, 0.8379], ["Si", 0.8957, 0.7758, 0.6211], ["O", 0.1132, 0.7871, 0.3231], ["O", 0.9636, 0.1316, 0.6728], ["O", 0.2536, 0.402, 0.2728], ["O", 0.7205, 0.1232, 0.9103], ["O", 0.4273, 0.1849, 0.439], ["O", 0.2491, 0.8416, 0.5863], ["O", 0.4626, 0.627, 0.3256], ["O", 0.2557, 0.9057, 0.4936], ["Si", 0.5347, 0.7244, 0.3725], ["O", 0.5641, 0.0759, 0.4847], ["O", 0.1987, 0.1751, 0.4669], ["O", 0.4087, 0.9516, 0.4115], ["O", 0.4688, 0.1896, 0.6634], ["O", 0.5506, 0.8799, 0.8723], ["O", 0.9679, 0.1244, 0.5166], ["Hf", 0.6386, 0.9626, 0.2861], ["O", 0.4905, 0.3256, 0.7505], ["Hf", 0.3018, 0.7839, 0.6509], ["O", 0.9655, 0.8555, 0.2494], ["Si", 0.5503, 0.819, 0.7275], ["Hf", 0.7501, 0.0824, 0.5147], ["O", 0.8559, 0.6532, 0.6613], ["O", 0.0773, 0.2126, 0.7636], ["O", 0.2255, 0.115, 0.7048], ["Hf", 0.7252, 0.6037, 0.4156], ["O", 0.9528, 0.6076, 0.8363], ["O", 0.7676, 0.4299, 0.5648], ["O", 0.9665, 0.016, 0.4257], ["Hf", 0.8017, 0.9811, 0.3918], ["Si", 0.8075, 0.2802, 0.4219], ["O", 0.6614, 0.136, 0.2652], ["O", 0.0031, 0.6085, 0.5182], ["O", 0.8075, 0.1029, 0.3327], ["O", 0.5956, 0.6958, 0.5648], ["Hf", 0.2523, 0.0528, 0.632], ["Si", 0.2896, 0.7511, 0.779], ["O", 0.7432, 0.6498, 0.2871], ["Hf", 0.003, 0.1574, 0.5987], ["Hf", 0.8185, 0.284, 0.3023], ["Hf", 0.6616, 0.5638, 0.542], ["O", 0.0594, 0.8718, 0.6133], ["Si", 0.2857, 0.1711, 0.4187], ["Hf", 0.2689, 0.2638, 0.7596], ["O", 0.1521, 0.556, 0.3311], ["O", 0.8521, 0.2241, 0.7373], ["O", 0.7038, 0.9159, 0.4633], ["Hf", 0.586, 0.2707, 0.5958], ["Si", 0.9929, 0.2329, 0.7187], ["O", 0.3442, 0.4317, 0.7999], ["Si", 0.6138, 0.0439, 0.8649], ["H", 0.0504, 0.3342, 0.2605], ["H", 0.987, 0.9144, 0.2205], ["H", 0.1212, 0.5859, 0.2229], ["H", 0.3855, 0.8328, 0.2437], ["H", 0.7907, 0.4499, 0.8353], ["H", 0.9501, 0.6734, 0.8582], ["H", 0.7926, 0.1037, 0.9143], ["H", 0.2066, 0.4441, 0.8865]]}, "structure_after_r2scan": {"lattice_angstrom": [[11.424, 0.0, 0.0], [-5.712, 9.894, 0.0], [0.0, 0.0, 26.345]], "sites_fractional": [["W", 0.1341, 0.62, 0.0776], ["Se", 0.7996, 0.2875, 0.0147], ["Se", 0.8004, 0.2867, 0.1414], ["W", 0.3018, 0.9547, 0.0768], ["Se", 0.9668, 0.6196, 0.0144], ["Se", 0.9679, 0.6199, 0.1414], ["W", 0.1333, 0.1201, 0.0776], ["Se", 0.7996, 0.786, 0.0148], ["Se", 0.7998, 0.7852, 0.1409], ["W", 0.3006, 0.4525, 0.0775], ["Se", 0.9657, 0.1186, 0.0142], ["Se", 0.9674, 0.1203, 0.1416], ["W", 0.4667, 0.7856, 0.0781], ["Se", 0.1335, 0.4526, 0.0141], ["Se", 0.1327, 0.451, 0.1399], ["W", 0.4671, 0.286, 0.0779], ["Se", 0.1333, 0.9534, 0.014], ["Se", 0.1355, 0.9543, 0.1405], ["W", 0.6325, 0.6189, 0.078], ["Se", 0.3008, 0.2859, 0.0143], ["Se", 0.3002, 0.2861, 0.1413], ["W", 0.8006, 0.953, 0.0784], ["Se", 0.467, 0.6196, 0.0143], ["Se", 0.4656, 0.6187, 0.1418], ["W", 0.6335, 0.1205, 0.078], ["Se", 0.3012, 0.7864, 0.014], ["Se", 0.3006, 0.7888, 0.1401], ["W", 0.8003, 0.4536, 0.0781], ["Se", 0.4688, 0.1212, 0.0137], ["Se", 0.4667, 0.1196, 0.1414], ["W", 0.9673, 0.7864, 0.0777], ["Se", 0.6336, 0.4532, 0.0145], ["Se", 0.6333, 0.4527, 0.1416], ["W", 0.9658, 0.2853, 0.0774], ["Se", 0.6332, 0.9522, 0.0154], ["Se", 0.6332, 0.9534, 0.1417], ["Si", 0.0436, 0.0653, 0.4782], ["Hf", 0.5464, 0.7572, 0.4868], ["O", 0.8608, 0.7108, 0.5623], ["O", 0.3983, 0.1112, 0.5754], ["O", 0.1831, 0.7184, 0.4223], ["O", 0.1976, 0.626, 0.2295], ["O", 0.5915, 0.77, 0.6769], ["O", 0.6381, 0.9936, 0.7199], ["Hf", 0.2171, 0.975, 0.7527], ["Hf", 0.1044, 0.9501, 0.3234], ["O", 0.5843, 0.7889, 0.7816], ["O", 0.9722, 0.347, 0.2555], ["O", 0.3871, 0.7992, 0.4917], ["Si", 0.8566, 0.4824, 0.51], ["O", 0.1673, 0.1497, 0.6006], ["O", 0.6061, 0.6163, 0.474], ["O", 0.2951, 0.1418, 0.8011], ["Si", 0.5691, 0.287, 0.7089], ["O", 0.2167, 0.5983, 0.635], ["O", 0.8418, 0.3519, 0.4773], ["O", 0.7113, 0.3789, 0.828], ["O", 0.5948, 0.9125, 0.5396], ["O", 0.3284, 0.9102, 0.7865], ["O", 0.7337, 0.8721, 0.2563], ["O", 0.2887, 0.4215, 0.9028], ["O", 0.7989, 0.0602, 0.5849], ["O", 0.9588, 0.5019, 0.6505], ["O", 0.912, 0.6681, 0.3946], ["O", 0.452, 0.6939, 0.4198], ["Si", 0.0765, 0.4604, 0.6439], ["O", 0.1963, 0.0256, 0.3876], ["O", 0.0352, 0.9346, 0.5061], ["O", 0.3446, 0.6988, 0.8207], ["O", 0.4781, 0.3783, 0.8694], ["Si", 0.6701, 0.4879, 0.3008], ["O", 0.7743, 0.4343, 0.2895], ["O", 0.0909, 0.3974, 0.6974], ["Hf", 0.2938, 0.5906, 0.2851], ["O", 0.1425, 0.6622, 0.7595], ["Si", 0.3092, 0.8412, 0.4488], ["O", 0.5243, 0.3977, 0.2739], ["Si", 0.0052, 0.666, 0.7755], ["O", 0.8985, 0.3891, 0.3743], ["Si", 0.406, 0.4675, 0.86], ["O", 0.7005, 0.3978, 0.6743], ["O", 0.8278, 0.1572, 0.4325], ["Hf", 0.446, 0.9703, 0.5464], ["O", 0.6081, 0.1973, 0.7466], ["O", 0.3172, 0.2894, 0.3736], ["O", 0.8858, 0.5556, 0.7402], ["O", 0.2531, 0.9127, 0.6848], ["O", 0.5104, 0.6322, 0.8641], ["O", 0.6411, 0.1509, 0.5652], ["Hf", 0.5223, 0.266, 0.8268], ["Si", 0.8548, 0.5326, 0.6801], ["O", 0.7597, 0.5259, 0.4788], ["O", 0.9038, 0.9098, 0.3302], ["Hf", 0.6593, 0.8675, 0.6088], ["O", 0.6366, 0.476, 0.3618], ["O", 0.0379, 0.8205, 0.7687], ["O", 0.2271, 0.1122, 0.284], ["Si", 0.705, 0.1289, 0.7545], ["O", 0.5287, 0.4037, 0.5703], ["O", 0.3908, 0.7739, 0.7235], ["O", 0.84, 0.8803, 0.6266], ["Hf", 0.3357, 0.3058, 0.2993], ["O", 0.0402, 0.3515, 0.5991], ["Hf", 0.0884, 0.8097, 0.535], ["O", 0.5129, 0.1075, 0.8616], ["Si", 0.8232, 0.8134, 0.2803], ["Hf", 0.058, 0.6335, 0.3665], ["O", 0.5966, 0.8902, 0.3539], ["O", 0.4369, 0.8161, 0.2653], ["O", 0.486, 0.8982, 0.6201], ["O", 0.7029, 0.0899, 0.8125], ["O", 0.6924, 0.7552, 0.3844], ["Si", 0.5121, 0.1112, 0.4284], ["O", 0.6516, 0.2154, 0.3978], ["Si", 0.503, 0.7529, 0.8358], ["Si", 0.9031, 0.7866, 0.6172], ["O", 0.1177, 0.7869, 0.3203], ["O", 0.9646, 0.1399, 0.6721], ["O", 0.2501, 0.4018, 0.2712], ["O", 0.718, 0.1246, 0.9123], ["O", 0.4275, 0.1883, 0.435], ["O", 0.2533, 0.841, 0.5821], ["O", 0.4687, 0.6314, 0.3225], ["O", 0.2627, 0.9169, 0.4911], ["Si", 0.5393, 0.7296, 0.3692], ["O", 0.5665, 0.0822, 0.4812], ["O", 0.2, 0.1781, 0.4644], ["O", 0.4117, 0.9568, 0.4079], ["O", 0.4754, 0.2009, 0.6619], ["O", 0.553, 0.8868, 0.8701], ["O", 0.9689, 0.1262, 0.5152], ["Hf", 0.6359, 0.9634, 0.282], ["O", 0.497, 0.3387, 0.7484], ["Hf", 0.3063, 0.7915, 0.6475], ["O", 0.9679, 0.8575, 0.2501], ["Si", 0.5596, 0.8298, 0.7255], ["Hf", 0.752, 0.0884, 0.5107], ["O", 0.8563, 0.6656, 0.6591], ["O", 0.0848, 0.223, 0.7615], ["O", 0.233, 0.1252, 0.7033], ["Hf", 0.7293, 0.6095, 0.4131], ["O", 0.9602, 0.6121, 0.8334], ["O", 0.7711, 0.4336, 0.5627], ["O", 0.9654, 0.0188, 0.4245], ["Hf", 0.8045, 0.9858, 0.3881], ["Si", 0.8102, 0.2857, 0.4188], ["O", 0.6619, 0.1381, 0.2622], ["O", 0.0062, 0.6126, 0.5157], ["O", 0.8081, 0.1079, 0.3298], ["O", 0.6041, 0.7058, 0.5631], ["Hf", 0.2553, 0.0624, 0.6309], ["Si", 0.2991, 0.7598, 0.7751], ["O", 0.7443, 0.651, 0.2861], ["Hf", 0.0002, 0.1618, 0.5979], ["Hf", 0.8182, 0.2851, 0.2995], ["Hf", 0.6648, 0.5713, 0.5396], ["O", 0.0675, 0.876, 0.6105], ["Si", 0.2837, 0.1717, 0.4152], ["Hf", 0.2766, 0.2739, 0.7592], ["O", 0.1662, 0.5592, 0.3366], ["O", 0.8564, 0.2334, 0.7375], ["O", 0.7055, 0.9218, 0.4603], ["Hf", 0.5881, 0.2775, 0.5935], ["Si", 0.9967, 0.2425, 0.718], ["O", 0.3454, 0.4346, 0.8026], ["Si", 0.6168, 0.0511, 0.8652], ["H", 0.0512, 0.3361, 0.2564], ["H", 0.9762, 0.7989, 0.2258], ["H", 0.1024, 0.5593, 0.2283], ["H", 0.3793, 0.8354, 0.2442], ["H", 0.7985, 0.4584, 0.8332], ["H", 0.9847, 0.6756, 0.8608], ["H", 0.7791, 0.0938, 0.9221], ["H", 0.2365, 0.4661, 0.904]]}, "definitions": "The barrier for holes is the channel's valence edge less the insulator's, and that for electrons is the insulator's conduction edge less the channel's. By our own rule, the glass's valence edge passes over one filled level for every 20 anions, which in oxides usually puts it 0.2 to 0.7 eV under the highest, and with nitrogen can put it further. Its conduction edge passes over up to as many empty levels that are spread over fewer than ten atoms.", "run_times": ["r²SCAN and HSE06 on the channel in our DFT code, 2 runs (3 to 12 atoms): 24 to 45 s each on 16 vCPUs (AMD EPYC, Intel Xeon).", "melt, quench and vibrations of the glass with PET-MAD, 6 runs (108 atoms): 848 to 2,033 s each on 4 vCPUs (AMD EPYC, Intel Xeon).", "r²SCAN relaxation of the glass in our DFT code, 6 runs (108 atoms): 125 to 521 s each on 16 vCPUs (AMD EPYC, Intel Xeon).", "levels of the glass in our DFT code, once with HSE06 and twice with dielectric-dependent PBE0, 6 runs (108 atoms): 339 to 556 s each on 16 vCPUs (AMD EPYC).", "melt and quench of the film with PET-MAD, 16 runs (138 atoms): 853 to 2,186 s each on 4 vCPUs (AMD EPYC, Intel Xeon).", "relaxation of the sheet on the film with PET-MAD and D3, 16 runs (174 atoms): 344 to 822 s each on 4 vCPUs (AMD EPYC).", "r²SCAN+rVV10 relaxation of the stack in our DFT code, 16 runs (174 atoms): 112 to 174 s each on 16 vCPUs (AMD EPYC)."]}